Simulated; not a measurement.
{"formula": "KCuZrF7", "space_group": "Cmcm", "property": "lattice thermal conductivity", "of": {"temperature_K": 300}, "method": {"name": "the phonons' Boltzmann equation with three-phonon, four-phonon and isotope scattering but none by spins, and wave-like tunnelling between branches, on forces from r²SCAN", "program": "The DFT code, phono3py 4.13 and FourPhonon 1.3, with our own scripts for the force constants", "known_error": "In our tests near 300 K, some in PBEsol, crystals that were too anharmonic for this method or had imaginary modes came out at 0.3 to 4 times the measured value."}, "notes": ["The forces are those of the antiferromagnetic state that was calculated, at 0 K. Heat that the spins carry is left out, and so is their scattering of phonons. That scattering would lower the lattice's part, above all where the spins are disordered. In our test at 300 K, MnF₂, MnO and MnTe, and NiO and Fe₂O₃ with a U, came out at 0.7 to 1.4 times their measured conductivities, but Cr₂O₃ at 3.4 times.", "Wavevectors q are in the reciprocal axes of the conventional cell. After ≡ comes the shortest equivalent one.", "The remaining notes are on the crystal's structure and ground state.", "r²SCAN can choose the wrong magnetic order, or give one to a crystal that really has none."], "caution": "Some of these results are doubtful; see the notes after them.", "values": {"conductivity_W_per_m_K": null}, "structure": {"cell": {"a": 8.335, "b": 12.734, "c": 10.064}, "sites": [["K", "8g", 0.2389, 0.1002, 0.25], ["Cu", "8f", 0, 0.1345, 0.5711], ["Zr", "8f", 0, 0.3656, 0.0686], ["F", "4a", 0, 0, 0], ["F", "4c", 0, 0.9204, 0.25], ["F", "8f", 0, 0.2041, 0.1098], ["F", "8f", 0, 0.2774, 0.6157], ["F", "8f", 0, 0.4747, 0.614], ["F", "8g", 0.1405, 0.3632, 0.25], ["F", "16h", 0.231, 0.3734, 0.0129]], "relaxed_in": "r²SCAN", "starting_structure": "a measured one from the Crystallography Open Database"}, "ground_state": {"method": "r²SCAN", "program": "dft", "energy_above_hull_meV_per_atom": 5, "magnetic_order": "antiferromagnetic"}, "notes_on_the_results": {"notes": ["The conductivity isn't settled, since at 300 K the calculated widths of its phonons are on average 15.2% of their frequencies, counting none as over 100%, and we trust this perturbation theory only up to 8%. The fitted force constants give no imaginary phonon.", "The solution itself came to 0.87 W/(m K), as a mean over directions. That and the figures below may be far off, and count as no values. In our tests, crystals that were too anharmonic mostly came out at 0.4 to 0.9 times their measured conductivities, but CuI at 4 times. The force constants were fitted to the forces in 36 randomly displaced supercells, with Born charges found by perturbation theory with PBEsol+U, on the crystal as relaxed in that, with a U of 7 eV on Cu.", "By direction, the solution came to 0.63 W/(m K) along a, 0.93 along b and 1.06 along c.", "The heat capacity is 2.65 MJ/(m³ K). In displacements as large as classical thermal motion's, the cubic forces are 18% of the harmonic ones. The strongest bonds set that figure, which says little of a loosely held atom. Over all the modes, most of which carry little heat, the phonons' widths are on average 15.2% of their frequencies. Four-phonon collisions make 25% of the scattering of those that carry the heat.", "Half of the heat is carried by phonons below 123 cm⁻¹, and nine tenths below 463, in a spectrum that reaches 639. Half is carried by free paths of over 0.48 nm, in modes that hold 6.1% of the heat capacity. Half is carried by phonons that are faster than 1.5 km/s, and half by those that live longer than 0.36 ps. These medians follow whichever modes still carry the heat, so more scattering can raise them.", "By frequency, in steps of 100 cm⁻¹ from zero, the shares of the heat are 43, 21, 10, 10, 8 and 7%. By branch, counted from the lowest at each wavevector, the first 6 carry 6, 8, 3, 3, 2 and 1%, and the other 114 together 78%.", "These are the 8 modes with the largest shares of the heat on this mesh of 150 wavevectors, each with its number of equivalent wavevectors, its frequency, speed and lifetime, and their joint share: branch 2 at q = (0, 1/3, 0), ×2, 19 cm⁻¹, 2.2 km/s, 8.5 ps, 4.1%; branch 1 at q = (0, 0, 1/5), ×2, 12 cm⁻¹, 1.8 km/s, 12 ps, 2.5%; branch 2 at q = (0, 0, 1/5), ×2, 15 cm⁻¹, 2.3 km/s, 5.8 ps, 2.0%; branch 1 at q = (1/5, 0, 1/5), ×4, 20 cm⁻¹, 1.9 km/s, 3.0 ps, 1.5%; branch 2 at q = (1/5, 0, 0), ×2, 14 cm⁻¹, 1.6 km/s, 5.7 ps, 1.4%; branch 5 at q = (0, 0, 1/5), ×2, 34 cm⁻¹, 4.0 km/s, 0.87 ps, 0.9%; branch 1 at q = (1/5, 0, 0), ×2, 14 cm⁻¹, 1.6 km/s, 3.4 ps, 0.8%; branch 4 at q = (1/5, 0, 0), ×2, 32 cm⁻¹, 3.7 km/s, 0.62 ps, 0.7%. The modes nearest Γ also stand for the longer waves that the mesh misses, so their shares, and those of the lowest frequencies, depend on the mesh. The four-phonon rates are sampled at random, so the lifetime and share of a mode that is scattered mostly that way can be far off.", "It would be 15% higher without four-phonon scattering, the same with one isotope of each element, and the same by relaxation times, which treat every collision as resisting the flow. Tunnelling between modes gives 74% of it, or 0.64 W/(m K), which is left out of the shares of the heat above. In grains of 100 nm, whose walls scatter every phonon, it is 0.87 W/(m K), or 100% as much. That includes 0.64 W/(m K) of tunnelling, which was calculated again with the walls' scattering added to the modes' widths. Of the heat in those grains, tunnelling aside, half is carried below 129 cm⁻¹ and nine tenths below 465, and the lowest three branches carry 15%. With tunnelling, the conductivity within such a grain is 0.63 W/(m K) along a, 0.92 along b and 1.05 along c. Tunnelling isn't calculated again for the mean values without four-phonon scattering and with one isotope of each element, but is held at 0.64 W/(m K).", "By the fitted force constants, the lowest optical mode at Γ is 21 cm⁻¹, with 96% of its kinetic energy on K; and the lowest mode of the waves that double the cell, at the zone-boundary point q = (1, 0, 0) ≡ (0, 1, 0), is 19 cm⁻¹, moving the atoms mostly along b, with 94% of its kinetic energy on K. Under 40 cm⁻¹ the fit can be off by tens of cm⁻¹, and can hide a weak instability. A mode can be low because its atoms are heavy, so these shares needn't show which atom is held most loosely.", "At 300 K its phonons are strongly damped. Heat then also shifts their frequencies, which is left out, and can change the value by a third or more.", "A separate calculation of its harmonic spectrum, by frozen waves, found no imaginary mode at its own wavevectors.", "The remaining notes are on the crystal's structure and ground state.", "Without a U, the gap in r²SCAN of a compound with moments on an open d shell can be several times too narrow."]}, "run_times": {"this_property": ["Drawing of randomly displaced supercells: 3 s on 4 vCPUs (AMD EPYC).", "r²SCAN single point, 40 runs (spin-polarised): from 28 s (120 atoms, 4 k-points) to 3.7 min (200 atoms, 2×2×2 k-mesh) on 16 vCPUs, summing to 57 min.", "PBEsol+U single point, 2 runs (40 atoms, 3×3×3 k-mesh, spin-polarised): 43 to 51 s each on 4 vCPUs (AMD EPYC).", "PBEsol+U single point (40 atoms, 96 k-points, spin-polarised): 42 s on 16 vCPUs (AMD EPYC).", "PBEsol+U search for the lowest filling of the orbitals (40 atoms, 8 k-points, spin-polarised, light settings): 1.8 min on 4 vCPUs (AMD EPYC).", "PBEsol+U relaxation (40 atoms, 3×3×3 k-mesh, spin-polarised, 5 steps): 36 s on 16 vCPUs (AMD EPYC).", "PBEsol+U single point with band energies, 3 runs (40 atoms, 96 k-points, spin-polarised): from 62 s (bands at 16 k-points) to 73 s (bands at 46 k-points) on 16 vCPUs (AMD EPYC), summing to 3.4 min.", "PBEsol+U DFPT permittivity and Born charges with their ground state (40 atoms, 3×3×3 k-mesh, further k-points of its own for the field's response, spin-polarised): 92 s on 16 vCPUs (AMD EPYC).", "phono3py and FourPhonon, phonon Boltzmann transport with three-phonon scattering and randomly sampled four-phonon processes, after a fit of force constants to given forces (40 atoms, 150 three-phonon q-points): 7.7 min on 16 vCPUs (AMD EPYC).", "Together these used 19 vCPU-hours."]}}